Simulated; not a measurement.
{"material": "amorphous SiO₂/largely crystalline HfO₂ with an oxide layer of 75% Na and 25% Mo", "family": "dipole layers between amorphous silica and largely crystalline hafnia", "design": {"dopant": "Na", "codopant": "Mo", "share": 25}, "added_cations_1e14_per_cm2": {"Mo": 1.81, "Na": 5.44}, "method": "Learned potentials made this structure. NEP89 quenched the two films, and PET-MAD relaxed them, and then, with every mass set to 25 u, melted the middle of the stack at 5000 K, held it at 3200 K for 4.5 ps, cooled it to 1400 K in 9 ps and then to 100 K, and relaxed it. r²SCAN at 500 eV (PAW, Γ point, dipole correction) then relaxed it for up to 12 steps, towards 0.12 eV/Å. Atoms tagged 0 stayed where the potentials put them, and those tagged 2 moved as one body. The undoped stacks' and crystalline oxides' values were calculated beforehand in the DFT code, with the same PAW files. A threshold shift is the vacuum step of a blank, which is the same stack with a layer of HfO₂, less this stack's.", "check_against_measurements": "This method missed its check: for six elements, differences between mean shifts were 0.32 V off, where 0.25 was allowed and predicting no change gives 0.44. That supports a large change's direction, and not its size. The other quantities are unchecked. No measured shift was compared for Mo. No measured shift was compared for Na.", "limits": "There is no silicon channel, gate metal or fixed charge, and the layer was put at the interface by hand. The potentials have no explicit long-range electrostatics. PET-MAD's energies favour large dipoles more than r²SCAN's do, so it probably exaggerates differences between layers. The slab's free faces can set its gap. The melt's height is fixed by an assumed volume for each oxide, which the added thickness mostly repeats.", "note": "This is one small glass. Its step scatters from glass to glass by 0.6 to 1.2 V, depending on the layer, so only the mean of many is a prediction. A state's shares are as the DFT code divides it among the atoms, and another division would give other shares.", "zero_of_the_shifts": "The blank only adds HfO₂ to HfO₂, which should shift nothing, yet its vacuum step lies 0.26 ± 0.05 V from that of the stack with no layer, for an unknown cause. So the zero of these shifts is unsure by about that much, and those from the blank were mostly more negative than the measured ones.", "threshold_shift_of_all_cells_V": {"mean": -1.388, "standard_error": 0.07, "cells": 127, "mean_from_the_stack_with_no_layer": -1.122}, "r2SCAN": {"vacuum_step_hafnia_less_silica_eV": 0.996, "slab_gap_eV": 2.696, "highest_filled_state_shares": {"Si": 0.0, "O": 0.94, "Hf": 0.05, "Na": 0.0, "Mo": 0.0}, "lowest_empty_state_shares": {"Si": 0.0, "O": 0.39, "Hf": 0.05, "Na": 0.01, "Mo": 0.56}, "threshold_shift_V": -2.243, "largest_force_left_eV_per_angstrom": 0.112, "dopants": {"Mo": {"effective_coordination_number": 4.15, "oxygen_bond_angstrom": 1.815, "share_of_its_oxygens_on_Si": 0.0, "share_of_its_oxygens_on_Hf": 0.62}, "Na": {"effective_coordination_number": 4.12, "oxygen_bond_angstrom": 2.383, "share_of_its_oxygens_on_Si": 0.52, "share_of_its_oxygens_on_Hf": 0.4}}, "Si_O_Si_bridges": 43, "oxygens_on_one_Si": 10, "O_O_bonds": 0}, "structure_from_the_learned_potentials": {"cell_angstrom": [10.5, 10.5, 29.0], "elements": "Si O O O O O O Si O Si O O Si O Si Si O O O O O O O Si O Si Si Si O Si O O Si O Si O O O Si Si O O O O O O Si Si O O O O O O Si Si O O O O O Si Si O O O O Si O Si O Si Hf O O Hf O O Hf Hf Hf O O Hf O O Hf O O O O O O Hf Hf O O Hf O O O O O O O O Hf O O Hf O O Hf Hf O O Hf O O O O O O Hf O Hf O O O Hf O O O Hf Hf Hf Hf O O O O O Hf Hf Na O O Na Mo Na O O Na O O Na O O Na Mo O", "tags": "11101010101011101001100101010110001111101001011000011100110100110100000121111222111222112121221211121112111222122122121122212111121221212121222211111111111111111", "positions_angstrom": [[4.737, 0.57, 17.022], [2.001, 0.026, 11.406], [3.677, 4.628, 15.935], [4.388, 4.452, 6.353], [2.822, 7.966, 12.092], [7.135, 4.186, 6.286], [2.199, 2.696, 12.357], [8.097, 5.47, 6.661], [3.3, 1.194, 16.881], [2.338, 1.19, 6.097], [6.306, 1.536, 10.041], [5.652, 2.505, 7.73], [5.52, 7.413, 9.963], [6.889, 6.526, 10.196], [8.997, 4.839, 11.782], [0.326, 8.301, 8.722], [8.176, 8.805, 11.889], [5.387, 7.601, 8.33], [7.51, 8.94, 7.264], [6.696, 0.497, 12.178], [7.267, 8.652, 16.058], [2.685, 3.723, 8.065], [7.8, 0.941, 7.854], [1.346, 4.095, 12.628], [9.202, 10.196, 5.708], [5.662, 1.615, 11.575], [0.176, 9.542, 6.04], [3.426, 6.422, 11.925], [9.549, 5.746, 5.96], [2.68, 1.535, 11.239], [9.353, 6.403, 11.591], [5.148, 8.707, 6.069], [6.307, 1.23, 8.502], [0.181, 9.492, 7.654], [1.722, 8.938, 11.305], [4.556, 5.848, 12.904], [9.517, 8.22, 9.682], [4.206, 6.547, 10.437], [7.382, 5.211, 9.393], [5.132, 10.328, 6.325], [8.009, 4.509, 12.952], [1.743, 5.409, 6.125], [5.978, 4.854, 8.567], [2.212, 5.314, 11.874], [0.517, 6.892, 7.932], [3.528, 2.043, 9.832], [6.656, 9.782, 15.108], [0.481, 6.482, 6.358], [0.49, 7.967, 5.572], [2.345, 2.781, 5.64], [3.814, 0.568, 5.78], [5.73, 8.707, 10.958], [1.612, 8.527, 9.715], [10.392, 3.999, 11.836], [2.765, 4.144, 6.495], [6.256, 7.944, 7.0], [8.175, 4.254, 10.434], [6.232, 9.043, 13.67], [8.501, 5.274, 8.237], [4.173, 1.078, 11.934], [6.557, 0.323, 5.662], [7.849, 10.387, 6.593], [6.692, 9.372, 12.144], [0.273, 8.605, 11.958], [1.267, 0.123, 5.468], [1.205, 2.168, 10.004], [5.297, 0.058, 7.951], [2.272, 2.344, 8.81], [1.971, 1.234, 7.681], [5.749, 4.013, 7.176], [7.004, 6.656, 6.381], [9.428, 7.987, 11.304], [9.956, 2.21, 23.097], [6.933, 0.543, 19.938], [2.5, 6.975, 15.164], [7.099, 6.713, 16.316], [10.331, 0.636, 18.995], [3.558, 3.959, 23.524], [2.116, 7.458, 22.002], [4.707, 5.707, 23.09], [3.17, 8.927, 19.093], [7.619, 0.579, 15.092], [4.793, 7.766, 19.55], [9.954, 5.71, 23.106], [5.956, 5.708, 21.505], [5.998, 0.457, 23.471], [10.053, 2.577, 18.794], [7.366, 4.142, 19.933], [8.807, 7.461, 23.532], [8.223, 9.169, 18.632], [8.81, 0.466, 23.532], [2.619, 8.274, 17.271], [8.808, 3.958, 23.527], [4.705, 9.205, 23.096], [1.231, 5.705, 19.294], [0.706, 9.203, 21.52], [6.512, 5.76, 18.042], [10.422, 4.713, 15.918], [1.262, 9.373, 14.971], [0.749, 3.961, 23.47], [7.245, 7.263, 19.97], [5.176, 10.287, 15.632], [1.969, 4.008, 19.921], [3.234, 9.206, 21.708], [10.366, 6.882, 15.227], [1.99, 7.527, 19.926], [5.208, 5.644, 19.514], [8.486, 2.211, 21.708], [0.75, 0.46, 23.47], [7.372, 7.46, 21.999], [8.921, 3.512, 15.43], [3.558, 7.458, 23.523], [9.957, 9.209, 23.107], [8.463, 5.794, 19.079], [8.485, 9.212, 21.721], [3.23, 5.708, 21.707], [6.108, 4.563, 13.514], [0.713, 2.209, 21.515], [8.825, 5.8, 17.044], [4.956, 7.011, 16.43], [0.704, 5.712, 21.518], [3.237, 2.207, 21.714], [5.999, 3.964, 23.471], [6.454, 2.439, 19.292], [3.559, 0.456, 23.527], [10.017, 9.156, 19.298], [1.067, 4.306, 14.205], [2.438, 0.104, 19.79], [8.192, 2.515, 18.01], [7.372, 0.461, 22.004], [9.968, 4.511, 19.364], [8.484, 5.711, 21.717], [5.998, 7.454, 23.466], [7.472, 2.354, 15.981], [7.369, 3.961, 21.998], [6.42, 9.124, 19.426], [4.705, 2.208, 23.103], [9.976, 7.083, 19.419], [5.959, 2.214, 21.52], [1.245, 5.842, 17.193], [0.748, 7.46, 23.48], [5.959, 9.204, 21.513], [2.12, 3.958, 21.998], [2.122, 0.457, 22.0], [1.147, 0.576, 16.872], [5.896, 1.696, 17.372], [0.16, 8.845, 17.399], [9.525, 2.214, 10.252], [1.015, 8.013, 16.0], [3.377, 2.606, 15.059], [0.457, 3.079, 17.154], [6.782, 6.054, 14.602], [3.791, 8.739, 14.386], [6.022, 3.209, 14.928], [5.717, 3.172, 11.969], [3.036, 2.272, 19.068], [4.912, 9.969, 18.241], [3.42, 5.805, 18.46], [4.37, 4.166, 10.204], [3.397, 6.177, 16.608], [4.885, 3.646, 19.306]]}, "structure_after_r2SCAN": {"cell_angstrom": [10.5, 10.5, 29.0], "elements": "Si O O O O O O Si O Si O O Si O Si Si O O O O O O O Si O Si Si Si O Si O O Si O Si O O O Si Si O O O O O O Si Si O O O O O O Si Si O O O O O Si Si O O O O Si O Si O Si Hf O O Hf O O Hf Hf Hf O O Hf O O Hf O O O O O O Hf Hf O O Hf O O O O O O O O Hf O O Hf O O Hf Hf O O Hf O O O O O O Hf O Hf O O O Hf O O O Hf Hf Hf Hf O O O O O Hf Hf Na O O Na Mo Na O O Na O O Na O O Na Mo O", "tags": "11101010101011101001100101010110001111101001011000011100110100110100000121111222111222112121221211121112111222122122121122212111121221212121222211111111111111111", "positions_angstrom": [[4.713, 0.526, 16.886], [1.969, 0.028, 11.398], [3.742, 4.6, 15.717], [4.388, 4.452, 6.353], [2.819, 7.97, 12.067], [7.135, 4.186, 6.286], [2.21, 2.704, 12.304], [8.097, 5.47, 6.661], [3.261, 1.109, 16.738], [2.338, 1.19, 6.097], [6.307, 1.498, 10.038], [5.652, 2.505, 7.73], [5.51, 7.406, 9.96], [6.876, 6.512, 10.192], [8.985, 4.82, 11.763], [0.326, 8.301, 8.722], [8.179, 8.833, 11.821], [5.387, 7.601, 8.33], [7.51, 8.94, 7.264], [6.676, 0.485, 12.173], [7.228, 8.63, 16.037], [2.685, 3.723, 8.065], [7.8, 0.941, 7.854], [1.349, 4.099, 12.569], [9.202, 10.196, 5.708], [5.646, 1.598, 11.566], [0.176, 9.542, 6.04], [3.412, 6.425, 11.9], [9.549, 5.746, 5.96], [2.682, 1.518, 11.229], [9.307, 6.394, 11.586], [5.148, 8.707, 6.069], [6.307, 1.23, 8.502], [0.181, 9.492, 7.654], [1.715, 8.935, 11.299], [4.549, 5.829, 12.843], [9.513, 8.203, 9.663], [4.184, 6.559, 10.405], [7.381, 5.199, 9.395], [5.132, 10.328, 6.325], [7.987, 4.416, 12.892], [1.743, 5.409, 6.125], [5.978, 4.854, 8.567], [2.2, 5.317, 11.804], [0.517, 6.892, 7.932], [3.526, 2.03, 9.818], [6.66, 9.74, 15.041], [0.481, 6.482, 6.358], [0.49, 7.967, 5.572], [2.345, 2.781, 5.64], [3.814, 0.568, 5.78], [5.726, 8.716, 10.917], [1.61, 8.54, 9.701], [10.397, 4.006, 11.775], [2.765, 4.144, 6.495], [6.256, 7.944, 7.0], [8.183, 4.233, 10.404], [6.256, 8.969, 13.616], [8.501, 5.274, 8.237], [4.162, 1.043, 11.912], [6.557, 0.323, 5.662], [7.849, 10.387, 6.593], [6.687, 9.362, 12.111], [0.266, 8.579, 11.932], [1.267, 0.123, 5.468], [1.19, 2.165, 9.976], [5.297, 0.058, 7.951], [2.272, 2.344, 8.81], [1.971, 1.234, 7.681], [5.749, 4.013, 7.176], [7.004, 6.656, 6.381], [9.416, 7.971, 11.286], [9.965, 2.138, 22.927], [6.912, 0.47, 19.765], [2.456, 6.882, 14.999], [7.096, 6.674, 16.21], [10.33, 0.555, 18.859], [3.567, 3.887, 23.354], [2.125, 7.385, 21.832], [4.716, 5.635, 22.92], [3.17, 8.855, 18.9], [7.649, 0.511, 14.986], [4.789, 7.703, 19.387], [9.963, 5.637, 22.936], [5.965, 5.636, 21.335], [6.007, 0.385, 23.301], [10.066, 2.494, 18.658], [7.37, 4.071, 19.766], [8.816, 7.388, 23.362], [8.264, 9.089, 18.546], [8.819, 0.394, 23.362], [2.629, 8.199, 17.066], [8.816, 3.886, 23.357], [4.714, 9.132, 22.926], [1.215, 5.634, 19.141], [0.715, 9.13, 21.35], [6.486, 5.668, 17.863], [10.383, 4.658, 15.83], [1.226, 9.301, 14.831], [0.758, 3.889, 23.3], [7.216, 7.164, 19.791], [5.171, 10.276, 15.488], [1.968, 3.939, 19.743], [3.243, 9.134, 21.538], [10.32, 6.817, 15.071], [1.977, 7.473, 19.74], [5.206, 5.594, 19.363], [8.494, 2.138, 21.538], [0.759, 0.387, 23.3], [7.38, 7.387, 21.829], [8.905, 3.432, 15.3], [3.567, 7.385, 23.353], [9.966, 9.136, 22.937], [8.454, 5.714, 18.94], [8.493, 9.139, 21.551], [3.239, 5.636, 21.537], [6.086, 4.521, 13.483], [0.722, 2.136, 21.345], [8.819, 5.732, 16.904], [4.945, 7.006, 16.214], [0.713, 5.64, 21.348], [3.246, 2.134, 21.544], [6.008, 3.892, 23.301], [6.438, 2.376, 19.16], [3.568, 0.383, 23.357], [10.058, 9.064, 19.198], [1.067, 4.272, 14.133], [2.436, 0.016, 19.607], [8.193, 2.441, 17.877], [7.381, 0.388, 21.834], [9.966, 4.432, 19.2], [8.492, 5.638, 21.547], [6.007, 7.382, 23.296], [7.476, 2.279, 15.883], [7.378, 3.888, 21.828], [6.426, 9.06, 19.255], [4.714, 2.135, 22.933], [9.966, 6.994, 19.287], [5.968, 2.142, 21.35], [1.231, 5.782, 17.039], [0.757, 7.388, 23.31], [5.968, 9.131, 21.343], [2.129, 3.885, 21.828], [2.13, 0.384, 21.83], [1.108, 0.473, 16.736], [5.858, 1.654, 17.244], [0.164, 8.741, 17.274], [9.551, 2.155, 10.482], [0.982, 7.931, 15.853], [3.243, 2.58, 15.016], [0.452, 2.992, 17.01], [6.825, 6.024, 14.486], [3.759, 8.717, 14.455], [6.014, 3.136, 14.834], [5.678, 3.164, 11.897], [3.03, 2.2, 18.926], [4.907, 9.899, 18.069], [3.434, 5.758, 18.257], [4.334, 4.176, 10.251], [3.412, 6.129, 16.426], [4.883, 3.594, 19.167]]}, "run_times": ["melt and quench of 2 cells with the learned potential PET-MAD, 64 runs (161 atoms): 1,928 to 7,036 s each on 4 vCPUs (AMD EPYC, Intel Xeon).", "r²SCAN relaxation, 127 runs (161 atoms): 103 to 718 s each on 16 vCPUs (AMD EPYC, Intel Xeon).", "HSE06 single point, 4 runs (161 atoms): 745 to 790 s each on 16 vCPUs (AMD EPYC, Intel Xeon)."]}